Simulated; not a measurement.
{"formula": "NiZn5", "space_group": "P-62m", "property": "orbital make-up of the electronic states", "method": {"name": "r²SCAN, with Löwdin's projections of the states", "program": "our DFT code", "known_error": "In our tests on 61 crystals, our DFT code and VASP agreed within 0.05 eV on a centre and 1 point on a share nine times in ten, but another choice of orbitals often changes a share by 10 to 60% of itself, and typically moves a centre by 0.1 eV, or by 0.3 for an early metal's d and 0.7 for a metal's p."}, "notes": ["Our DFT code projects the states on free atoms' orbitals, made orthogonal by Löwdin's method, and our own script averages over energy, so counts and shares are approximate.", "A shell's centre is the mean energy of the middle 80% of its filled states, over all its element's atoms, and its marks are the means around their 10% and 90% points. Its count includes its share of the bonds, so a formally empty shell has one too.", "In our tests against measurement (in arXiv:1505.05245 and arXiv:2007.11150), r²SCAN put the d states of Zn and Cd 1.6 to 3.2 eV too high.", "Energies are from the Fermi level, and states are counted down to −12 eV, or −17 for Zn 3d. A shell may have gaps between its marks, so its centre is a mean and needn't be a level. Weight in a distant band can pull a mark far out, and the centre too.", "Densities of states are of both spins, and are converged to about 5%, except beside narrow peaks and in dips. Those at the Fermi level are averaged over about 0.1 eV, so beside a steep edge they take in its tail."], "caution": "Some of these results are doubtful; see the notes after them.", "structure": {"cell": {"a": 4.636, "c": 4.199}, "sites": [["Ni", "1a", 0, 0, 0], ["Zn", "2c", "1/3", "2/3", 0], ["Zn", "3g", 0.322, 0, 0.5]], "relaxed_in": "r²SCAN", "starting_structure": "a calculated one from the Alexandria database"}, "values": {"filled_shells": {"Ni 3d": {"electrons_per_atom": 9.1, "centre_eV": -1.65, "lower_mark_eV": -3.0, "upper_mark_eV": -0.8}, "Zn 3d": {"electrons_per_atom": 10.0, "centre_eV": -7.82, "lower_mark_eV": -8.5, "upper_mark_eV": -7.2}}, "states_at_the_fermi_level_per_eV_per_atom": 0.3, "mean_states_per_eV_per_atom_in_ranges_from_the_fermi_level": {"−1.5 to 0 eV": 0.69, "−0.3 to 0 eV": 0.35, "0 to 0.3 eV": 0.28, "0 to 1.5 eV": 0.2}, "shares_at_the_fermi_level_percent": {"Ni 3d": 26, "Zn 3d": 2, "the rest": 71}, "states_at_the_fermi_level_per_eV_per_atom_of_its_element": {"Ni 3d": 0.48, "Zn 3d": 0.008}}, "ground_state": {"method": "r²SCAN", "program": "our DFT code", "energy_above_hull_meV_per_atom": 58, "magnetic_order": "none"}, "notes_on_the_results": {"notes": ["Within 1.5 eV of the Fermi level the density of states, per eV and atom and averaged over about 0.1 eV, is highest (2.15) at the lower end of that range. Within 1.5 eV of the Fermi level it is lowest (0.15) at +0.80 eV.", "The rest of the states lies in shells that aren't named, such as most elements' outer s, or in no orbital, as between the atoms. At the Fermi level it is so large that the named shells are a poor description. Most metals' empty p shells aren't projected on, so their neighbours' counts and shares take in part of that weight."]}, "run_times": {"this_property": ["Our DFT code, r²SCAN single point with density of states (6 atoms, 9×9×9 k-mesh, 16×16×16 k-mesh for the density of states): 38 s on 4 vCPUs (AMD EPYC)."]}}